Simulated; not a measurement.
{"formula": "LaRh2SbAs", "space_group": "P4/nmm", "property": "plasma frequency and Fermi velocity", "method": {"name": "r²SCAN", "program": "The DFT code and BoltzTraP2 26.3.1", "known_error": "In our tests on 28 metals, its plasma frequencies missed the measured ones by 13% in the median and were mostly too high, most of all in the magnets Fe and FeSn, at 1.7 and 2.6 times the measured."}, "notes": ["BoltzTraP2 interpolated the bands from 387 irreducible k-points. The sums over the Fermi surface are at 300 K, without spin–orbit coupling. The plasma frequency is Drude's, unscreened. All electrons are taken to have one mean free path λ, which isn't calculated. Correlations that make electrons heavier are left out.", "These are the figures of the magnetic order that is given, and can change much with that order.", "The remaining notes are on the crystal's structure and ground state.", "The magnetic orders were compared without spin–orbit coupling, which is strong on Rh, and can change which is lowest."], "caution": "The crystal's structure or ground state is in some doubt; see the notes after the results.", "values": {"plasma_frequency_eV": 3.25, "rms_fermi_velocity_1e5_m_per_s": 3.98, "resistivity_times_mean_free_path_1e-16_ohm_m2": 20.2, "lowest_plasma_frequency_eV": 1.58, "highest_plasma_frequency_eV": 3.82, "resistivity_times_mean_free_path_along_best_axis_1e-16_ohm_m2": 15.0, "resistivity_times_mean_free_path_along_worst_axis_1e-16_ohm_m2": 69.1}, "structure": {"origin_choice": 2, "cell": {"a": 4.473, "c": 10.131}, "sites": [["La", "2c", 0.25, 0.25, 0.2679], ["Rh", "2a", 0.75, 0.25, 0], ["Rh", "2c", 0.25, 0.25, 0.6019], ["Sb", "2c", 0.25, 0.25, 0.8613], ["As", "2b", 0.75, 0.25, 0.5]], "relaxed_in": "r²SCAN", "starting_structure": "a calculated one from the Open Quantum Materials Database"}, "ground_state": {"method": "r²SCAN", "program": "dft", "energy_above_hull_meV_per_atom": 0, "magnetic_order": "antiferromagnetic", "kind_of_order_is_decided_in_this_method": false}, "notes_on_the_results": {"notes": ["The plasma frequency is 3.82 eV in the ab plane and 1.58 along c, with a root mean square of 3.25. On their own k-mesh, these sums have 0.52 states per eV and atom at the Fermi level.", "The resistivity times λ is 15.0 × 10⁻¹⁶ Ω m² in the ab plane and 69.1 along c, with a harmonic mean of 20.2.", "The remaining notes are on the crystal's structure and ground state.", "The magnetic order is undecided, since the lowest states are too close to rank with confidence. DFT often gives a metal weak moments that the real one lacks, so this one's may not be real."]}, "run_times": {"this_property": ["r²SCAN single point with band energies, 8 runs (20 atoms, 256 k-points, spin-polarised): from 33 s (bands at 40 k-points) to 3.0 min (bands at 320 k-points) on 16 vCPUs (AMD EPYC), summing to 15 min.", "BoltzTraP2, band interpolation and Boltzmann transport, 4 runs (20 atoms, 26 bands): from 3 s (40 irreducible k-points) to 6 s (387 irreducible k-points) on 4 vCPUs (AMD EPYC), summing to 16 s.", "Together these used 4.0 vCPU-hours."]}}